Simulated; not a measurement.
{"formula": "FeRhGe", "space_group": "P4/nmm", "property": "magnetocrystalline anisotropy and orbital moments", "method": {"name": "r²SCAN with spin–orbit coupling, in the projected form, by second variation, summed by tetrahedra", "program": "dft", "known_error": "On 20 ferromagnetic metals in our tests, given their measured structures and orders, it had the measured easy direction for 16 and the anisotropy constant within a factor of two for 10, but another order can reverse its sign. r²SCAN has no unique form for spins that can tilt. On 60 random magnets with small cells, in the DFT code but with smearing, older PAW data and coarser k-meshes, the spin–orbit part in its multicollinear form, which we trust less, differed from the projected form's by a median of 21%, and had the other sign for 6. In the projected form, second variation came within 10% of self-consistent runs for 56 of the 58 of those that had both."}, "notes": ["The anisotropy is for 0 K, and includes the dipolar energy. We haven't tested the orbital moments against measurements.", "The remaining notes are on the crystal's structure and ground state.", "r²SCAN puts the magnetic metals Cr, Fe and Co too low in energy beside many of their compounds, so one that has been made can seem unstable, most of all where that element is among its competing phases.", "r²SCAN can give a metal moments that are too large, or that the real one lacks, and can choose the wrong order."], "values": {"anisotropy_constant_MJ_per_m3": -0.2, "anisotropy_energy_meV_per_magnetic_atom": -0.052, "easy_plane_at_right_angles_to": "c", "direction_is_clear_of_the_k_point_error": true, "orbital_moments_μB": {"spins along c": {"Fe": 0.05, "Rh": 0.009}, "spins along a": {"Fe": 0.048, "Rh": 0.014}}}, "structure": {"origin_choice": 2, "cell": {"a": 3.557, "c": 6.442}, "sites": [["Fe", "2a", 0.75, 0.25, 0], ["Rh", "2c", 0.25, 0.25, 0.3465], ["Ge", "2c", 0.25, 0.25, 0.7214]], "relaxed_in": "r²SCAN", "starting_structure": "a calculated one from the Alexandria database"}, "ground_state": {"method": "r²SCAN", "program": "dft", "energy_above_hull_meV_per_atom": 36, "magnetic_order": "antiferromagnetic"}, "notes_on_the_results": {"notes": ["In the calculated order, spins are parallel out to 5.62 Å, and opposed in all of the Fe–Fe pairs at 6.44 Å and in all at 6.92 Å. The real crystal's pattern can be another.", "Spin–orbit coupling is added to the collinear state by second variation. In r²SCAN the spin moments within atomic spheres are Fe ±2.83, Rh ±0.19, Ge ±0.05 μB.", "The spins lie in the plane at right angles to c. Along c they cost 0.052 meV per magnetic atom more, so K = −0.203 MJ/m³, to within about 0.055 from the k-points and how they are summed.", "In meV per magnetic atom, the energy along a less that along c is made of +0.138 from spin–orbit coupling in second variation with smearing, −0.017 from removing the smearing and −0.173 from the dipolar fields between the atoms (without a sample's shape). Half the change in each element's spin–orbit energy is Fe +0.103, Rh +0.059, Ge −0.021. That splits what two elements cause together equally between them, and would add up to the first part if second order were exact.", "Orbital moments are means over a site's atoms, projected on orthogonalised (Löwdin) atomic orbitals, in second variation, and positive where parallel to the atom's spin.", "The dipolar part is summed over the spin density of the run without spin–orbit coupling. It leaves out each atom's field on itself, taking an atom to be all the points that lie nearest to it. With touching spheres as the atoms, it would be −0.171 meV per magnetic atom, in place of −0.173.", "In its projected form, r²SCAN sees the spin density only along the direction that is being tested, so a tilt of the spins away from that direction has no exchange field.", "The finest k-mesh has 2,904 points. The directions' energies are summed on it by tetrahedra, which have no smearing but converge more slowly with the k-mesh. The density, the spin and orbital moments and the elements' shares have a Gaussian smearing of 0.1 eV. The PAW data and the cutoff, of 561 eV, are the defaults of the DFT code."]}, "run_times": {"this_property": ["r²SCAN single point (12 atoms, 363 k-points, spin-polarised): 17 s on 4 vCPUs (Intel Xeon).", "NumPy and SciPy, dipolar sum over the spin density: 4 s on 4 vCPUs (Intel Xeon).", "r²SCAN single point with force-theorem magnetic anisotropy, continued from the converged state (12 atoms, 363 k-points, 2,904-point k-mesh for the non-self-consistent bands, spin-polarised): 6.2 min on 4 vCPUs (Intel Xeon).", "Together these used 26 vCPU-minutes."]}}